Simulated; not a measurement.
{"formula": "C8H10CdK2N2", "space_group": "C2/c", "property": "Seebeck coefficient against doping and temperature", "of": {"carriers": "holes"}, "method": {"name": "Boltzmann equation at a constant relaxation time, on r²SCAN's bands with spin–orbit coupling and without rVV10", "program": "The DFT code and BoltzTraP2 26.3.1", "known_error": "In our only tests with gaps over 1 eV in r²SCAN, on three oxides and TiCoSb, whose gaps reach 2.2 eV, it fell short of all 14 measured coefficients, typically by a third. Our checks add no k-points between the lines that a note describes, so a value can occasionally be off by several times what they show, above all where many bands cross near an edge, as in a supercell."}, "notes": ["Each mass is that of one parabolic band with as many holes and the same conductivity or Seebeck coefficient.", "While one sign of carrier conducts, the coefficient depends on how the relaxation time changes with energy, and not on its length. The second set of values has scattering in proportion to the density of states, which in doped crystals missed measurements by more, nearly always falling short, and sometimes had the wrong sign.", "The highest power factor is sought among the dopings of 10¹⁷ to 10²¹ per cm³ that give the coefficient the carriers' own sign, and leave the Fermi level within 0.5 eV of the gap.", "Doping only moves the Fermi level in the static crystal's bands, which is crude at 10²¹ per cm³. Phonon drag and polarons are left out, and whether the crystal can be so doped or so heated isn't calculated.", "The remaining notes are on the crystal's structure and ground state.", "The gap in r²SCAN+rVV10 is typically 20 to 30% too narrow, by our tests."], "caution": "Some of these results are doubtful; see the notes after them.", "values": {"net_doping_per_cm3": [1e+18, 1e+19, 1e+20, 1e+21], "seebeck_coefficient_microvolt_per_K": {"300 K": [674, 475, 276, 66], "600 K": [713, 515, 315, 112], "900 K": [745, 546, 348, 150]}, "seebeck_coefficient_with_scattering_by_density_of_states_microvolt_per_K": {"300 K": [704, 505, 307, 88], "600 K": [723, 524, 324, 101], "900 K": [733, 534, 334, 122]}, "seebeck_coefficient_by_axis_microvolt_per_K": {"best conducting": {"300 K": [678, 479, 279, 67], "600 K": [713, 514, 315, 108], "900 K": [739, 541, 342, 140]}, "second": {"300 K": [610, 412, 210, 23], "600 K": [744, 546, 355, 252], "900 K": [874, 676, 481, 307]}, "third": {"300 K": [600, 402, 200, -4], "600 K": [691, 493, 299, 186], "900 K": [827, 629, 436, 284]}}, "conductivity_over_relaxation_time_1e18_per_ohm_m_s": {"300 K": [0.0069, 0.069, 0.68, 6.3], "600 K": [0.0061, 0.061, 0.61, 5.4], "900 K": [0.0049, 0.049, 0.49, 4.2]}, "conductivity_over_relaxation_time_by_axis_1e18_per_ohm_m_s": {"best conducting": {"300 K": [0.02, 0.2, 2.0, 19], "600 K": [0.018, 0.18, 1.8, 16], "900 K": [0.014, 0.14, 1.4, 12]}, "second": {"300 K": [0.00057, 0.0056, 0.052, 0.19], "600 K": [0.00038, 0.0038, 0.037, 0.34], "900 K": [0.00046, 0.0046, 0.046, 0.51]}, "third": {"300 K": [0.00045, 0.0044, 0.04, 0.12], "600 K": [0.00025, 0.0024, 0.023, 0.16], "900 K": [0.00023, 0.0023, 0.022, 0.22]}}, "fermi_level_below_the_valence_band_top_eV": {"300 K": [-0.15, -0.09, -0.03, 0.07], "600 K": [-0.34, -0.22, -0.1, 0.06], "900 K": [-0.55, -0.37, -0.19, 0.02]}, "conductivity_mass_in_electron_masses": {"300 K": [4.1, 4.1, 4.1, 4.5], "600 K": [4.6, 4.6, 4.6, 5.2], "900 K": [5.7, 5.7, 5.8, 6.7]}, "seebeck_mass_in_electron_masses": {"300 K": [4.0, 4.0, 3.9, 2.2], "600 K": [2.7, 2.7, 2.7, 2.1], "900 K": [2.3, 2.3, 2.3, 2.0]}, "highest_power_factor_over_relaxation_time_1e10_W_per_m_K2_s": {"300 K": 6.4, "600 K": 8.8, "900 K": 10}, "doping_at_that_power_factor_per_cm3": {"300 K": 3e+20, "600 K": 4e+20, "900 K": 6e+20}, "seebeck_coefficient_at_that_power_factor_microvolt_per_K": {"300 K": 187, "600 K": 187, "900 K": 192}, "gap_of_these_bands_eV": 5.26}, "structure": {"cell": {"a": 14.864, "b": 12.372, "c": 7.214, "beta": 111.24}, "sites": [["K", "4c", 0.25, 0.25, 0], ["K", "4e", 0, 0.1158, 0.25], ["Cd", "4e", 0, 0.8198, 0.25], ["C", "8f", 0.0851, 0.2726, 0.6036], ["C", "8f", 0.1069, 0.0805, 0.9813], ["C", "8f", 0.137, 0.3076, 0.5188], ["C", "8f", 0.1671, 0.0255, 0.1066], ["N", "8f", 0.117, 0.4185, 0.0348], ["H", "8f", 0.0577, 0.387, 0.0539], ["H", "8f", 0.1002, 0.4173, 0.8848], ["H", "8f", 0.1187, 0.4982, 0.0711], ["H", "8f", 0.1819, 0.3382, 0.4436], ["H", "8f", 0.2186, 0.0229, 0.7182]], "relaxed_in": "r²SCAN+rVV10", "starting_structure": "a measured one from the Crystallography Open Database"}, "ground_state": {"method": "r²SCAN+rVV10", "program": "dft", "energy_above_hull_meV_per_atom": 421, "magnetic_order": "none"}, "notes_on_the_results": {"notes": ["The bands have a gap of 5.26 eV, against a gap of 5.26 eV without spin–orbit coupling.", "Within 0.3 eV of their top, the valence bands have maxima at Γ (one valley), at the zone-boundary point k = (1, 0, 0) (one valley, 0.19 eV lower) and at Γ (one valley, 0.26 eV lower). Here k is in the reciprocal axes of the conventional cell. Valleys with a barrier of under 15 meV between them count as one. Where two bands cross, the interpolation can make the crossing look like a valley.", "The sums count the calculated bands' states within 1.2 eV of the band edges, with BoltzTraP2's limit on the Fermi function's argument (fd._FD_XMAX) set to 60. For the second set, our script finds the mean squared velocity at each energy in bins of 0.005 meV, on up to eight randomly shifted k-meshes.", "BoltzTraP2 interpolated the bands from 980 k-points that symmetry leaves distinct, and misses further points near the edges by about 1 meV. The crystal's lattice planes lie up to 9.2 Å apart, so each k-point near a band edge was put on a line of 16 across the zone, at right angles to those planes. As a check, the sums were repeated with lines of half as many, with other random shifts. That changes the given tables of Seebeck coefficients and conductivities by 1% or less, with a coefficient's size taken as at least 86 μV/K and at most 500.", "The values without an axis are for grains of all orientations side by side. In so low a symmetry the axes are the conductivity's principal ones, which are found anew at each doping and temperature. It can conduct under 5% as well along the second and along the third as it does at best, so the coefficient there is of little use.", "The remaining notes are on the crystal's structure and ground state.", "Its volume ends 7% smaller than in the measured structure from which it began."]}, "run_times": {"this_property": ["r²SCAN single point, 2 runs (46 atoms): 7 s (18 k-points) and 15 s (75 k-points) on 16 vCPUs (AMD EPYC).", "r²SCAN single point with band energies, 2 runs (46 atoms, 18 k-points): 14 s (bands at 25 k-points) and 22 s (bands at 65 k-points) on 16 vCPUs (AMD EPYC).", "r²SCAN+SOC single point with band energies, 2 runs (46 atoms, 18 k-points): 38 s (bands at 24 k-points) and 2.7 min (bands at 85 k-points) on 16 vCPUs (Intel Xeon).", "r²SCAN+SOC single point with band energies, 5 runs (46 atoms, 18 k-points): from 4.7 min (bands at 182 k-points) to 10 min (bands at 181 k-points) on 16 vCPUs (Intel Xeon), summing to 32 min.", "BoltzTraP2, band interpolation and Boltzmann transport, 2 runs (46 atoms, 32 bands): 19 s (480 irreducible k-points) and 22 s (980 irreducible k-points) on 4 vCPUs (AMD EPYC).", "BoltzTraP2, band interpolation and search for valleys (46 atoms, 32 bands, 77 irreducible k-points): 2 s on 4 vCPUs (Intel Xeon).", "Together these used 9.7 vCPU-hours."]}}